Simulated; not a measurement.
{"formula": "YCuSnS3", "space_group": "Cmcm", "property": "electric field gradients and quadrupole couplings", "method": {"name": "r²SCAN", "program": "dft", "known_error": "In our tests on 74 crystals, 83 quadrupole couplings of various elements lay typically 10% from the measured ones, and within 25% four times in five, though small ones can be far off."}, "notes": ["The gradients are for atoms at rest. Vzz is the tensor's principal value of largest size. A coupling is the size of eQVzz/h, for the isotope's tabulated quadrupole moment Q (Stone, IAEA, INDC(NDS)-0833, 2021). A site's number counts its element's sites in the structure's order.", "Spin–orbit coupling is left out, which can move the gradients at and beside Sn. In our tests it moved some heavy elements' by next to nothing, and Bi's in Bi₂Se₃ by over half.", "The remaining notes are on the crystal's structure and ground state.", "r²SCAN puts Cu's and Ag's filled d levels too high, so such a compound's gap is typically 0.6 to 1.1 eV too narrow, and can close."], "values": {"sites": {"Y": {"Vzz_1e21_V_per_m2": -0.8, "asymmetry": 0.67}, "Cu": {"Vzz_1e21_V_per_m2": 1.32, "asymmetry": 0.61, "Vzz_axis": "along a", "isotope": "63Cu", "quadrupole_coupling_size_MHz": 7.02, "highest_NQR_line_MHz": 3.72}, "Sn": {"Vzz_1e21_V_per_m2": -4.07, "asymmetry": 0.75}, "S1": {"Vzz_1e21_V_per_m2": -5.91, "asymmetry": 0.37, "isotope": "33S", "quadrupole_coupling_size_MHz": 9.91, "highest_NQR_line_MHz": 5.07}, "S2": {"Vzz_1e21_V_per_m2": 2.19, "asymmetry": 0.35, "isotope": "33S", "quadrupole_coupling_size_MHz": 3.67, "highest_NQR_line_MHz": 1.87}}}, "structure": {"cell": {"a": 3.881, "b": 12.822, "c": 10.235}, "sites": [["Y", "4a", 0, 0, 0], ["Cu", "4c", 0, 0.4719, 0.25], ["Sn", "4c", 0, 0.7569, 0.25], ["S", "4c", 0, 0.0794, 0.25], ["S", "8f", 0, 0.361, 0.0722]], "relaxed_in": "r²SCAN", "starting_structure": "a calculated one from the Open Quantum Materials Database"}, "ground_state": {"method": "r²SCAN", "program": "dft", "energy_above_hull_meV_per_atom": 50, "magnetic_order": "none"}, "notes_on_the_results": {"notes": ["By Löwdin's projections, Cu's d orbitals hold 9.76 electrons, and dxy + dx²−y² − (dxz + dyz)/2 − dz² is −0.01, with z along the axis of Vzz. These counts move charge from anions to cations, so they compare only between sites with like neighbours, and to about 0.03 electron. A positive imbalance makes Vzz more positive, but uneven p orbitals, which aren't counted, often outweigh it."]}, "run_times": {"this_property": ["r²SCAN single point with electric field gradients (12 atoms, 180 k-points): 24 s on 4 vCPUs (AMD EPYC).", "r²SCAN single point (12 atoms, 180 k-points): 29 s on 4 vCPUs (AMD EPYC).", "Together these used 3.5 vCPU-minutes."]}}